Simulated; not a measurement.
{"material": "amorphous B₀.₆Ga₀.₄O₁.₅ on InAs", "family": "amorphous insulators on silicon, germanium and other cubic channels", "design": {"channel": "InAs", "host": "B", "guest": "Ga", "share": 0.4, "nitrogen": 0}, "what": "one periodic stack of amorphous B₀.₆Ga₀.₄O₁.₅ and InAs(001), with two interfaces", "formula": "Ga31In48As40B47O129", "method": "A stack is periodic, with two abrupt interfaces on InAs(001), and has no native oxide, interlayer, hydrogen or fixed charge. Both of the channel's faces end in In. The insulator has just enough extra anions to take the electrons of the faces' cut bonds. The insulator was melted and quenched between the faces by the learned potential PET-MAD, with every mass set to 25 u, under restraints that keep the channel whole, its back bonds free of anions, the anions apart and the film unpolarised. Then r²SCAN relaxed it for up to about eight steps at one k-point, with the channel's inner planes held, and lined up the two sides by the potentials at their atoms. The insulator's edges are medians over 6 cells of the glass alone, which PET-MAD quenched and r²SCAN relaxed. They are from PBE0 with 1/ε∞ of exact exchange, in one snapshot of PET-MAD's zero-point and 300 K vibrations. The channel's edges are HSE06's at r²SCAN's lattice, with the valence edge raised as spin–orbit coupling raises r²SCAN's. The code is our DFT code, but for the channel's lattice and spin–orbit shift and the glass's ε∞, which are VASP's.", "check_against_measurements": {"summary": "This method failed its check, against internal photoemission from one group on 12 channels and photoemission from seven groups on silicon. Between channels, a change in the insulator's conduction edge over the channel's valence edge was 0.68 eV off (root mean square), where 0.5 was allowed and predicting no change gives 0.70. A change of insulator was 0.69 eV off for electrons, against 0.64, and 0.87 for holes, against 0.92. Without silica, both were about twice as far off as predicting no change. Against internal photoemission, the conduction edges of insulators other than silica lay 0.5 eV too low on silicon, on average, and 0.5 eV too high on germanium. Barriers for holes were 0.7 eV too high on average, and Al₂O₃'s and HfO₂'s on silicon 0.9 to 2.3 eV too high. Nine of the alloy channels weren't compared, SiGe among them. The channel's gap, which the barrier for electrons subtracts, is unchecked, as are the density, the permittivity and the bonds.", "properties": {}}, "caveats": ["The potential feels no long-range field, and it sets where the ions near the interface end up, and so the interface's dipole. Melting eight pairs again in r²SCAN moved their mean barriers by up to 0.7 eV, and the standard errors leave that out.", "A stack has a gap if r²SCAN gives it over 0.3 eV at its one k-point. The others are averaged in, and the mean is unsound if they are the majority.", "By our own rule, a cell is partly crystallised if its cations' strongest Bragg peak is over half a perfect crystal's. Glassy ones have 0.15 to 0.4 of it, and some lie between.", "The hybrid's gaps of these glasses can miss those of real films by about 2 eV either way. Silica's is 9.9 eV against a measured 8.9 (Afanas'ev and Stesmans, 2000)."], "this_stack": {"electron_barrier_ev": 4.016, "hole_barrier_ev": 3.097, "r2scan_gap_at_one_k_point_ev": 1.235}, "mean_of_all_stacks": {"electron_barrier_ev": 3.417, "hole_barrier_ev": 3.695, "percent_with_a_gap": 100.0}, "partly_crystallised": false, "strongest_bragg_peak_of_the_cations": 0.137, "mean_atom_of_the_channel_faces": {"bonds_to_insulator_anions": 2.438, "bonds_to_insulator_cations": 0.125, "bonds_along_the_face": 0.0, "share_with_under_four_bonds": 0.062}, "largest_force_left_ev_angstrom": 0.063, "quench_ps": 14.4, "structure_from_learned_potential": {"lattice_angstrom": [[12.219, 0.0, 0.0], [0.0, 12.219, 0.0], [0.0, 0.0, 35.221]], "sites_fractional": [["In", 0.0191, 0.0236, 0.4225], ["In", 0.2848, 0.2865, 0.4363], ["In", 0.9973, 0.5007, 0.4321], ["In", 0.2494, 0.7686, 0.4347], ["In", 0.4926, 0.0284, 0.4421], ["In", 0.7336, 0.258, 0.4354], ["In", 0.503, 0.5282, 0.4391], ["In", 0.7427, 0.7477, 0.4209], ["As", 0.1374, 0.3839, 0.3924], ["As", 0.378, 0.1385, 0.3911], ["As", 0.129, 0.8768, 0.386], ["As", 0.3763, 0.638, 0.3924], ["As", 0.6178, 0.3907, 0.3934], ["As", 0.869, 0.1409, 0.3889], ["As", 0.612, 0.8931, 0.3923], ["As", 0.8803, 0.6217, 0.3863], ["In", 0.0062, 0.2585, 0.3475], ["In", 0.2574, 0.007, 0.3467], ["In", 0.0023, 0.7515, 0.3452], ["In", 0.2571, 0.5078, 0.3474], ["In", 0.5055, 0.256, 0.3471], ["In", 0.7513, 0.0017, 0.3478], ["In", 0.502, 0.7569, 0.3475], ["In", 0.7495, 0.4968, 0.3464], ["As", 0.125, 0.125, 0.3036], ["As", 0.375, 0.375, 0.3036], ["As", 0.125, 0.625, 0.3036], ["As", 0.375, 0.875, 0.3036], ["As", 0.625, 0.125, 0.3036], ["As", 0.875, 0.375, 0.3036], ["As", 0.625, 0.625, 0.3036], ["As", 0.875, 0.875, 0.3036], ["In", 0.0, 0.0, 0.2602], ["In", 0.25, 0.25, 0.2602], ["In", 0.0, 0.5, 0.2602], ["In", 0.25, 0.75, 0.2602], ["In", 0.5, 0.0, 0.2602], ["In", 0.75, 0.25, 0.2602], ["In", 0.5, 0.5, 0.2602], ["In", 0.75, 0.75, 0.2602], ["As", 0.125, 0.375, 0.2168], ["As", 0.375, 0.125, 0.2168], ["As", 0.125, 0.875, 0.2168], ["As", 0.375, 0.625, 0.2168], ["As", 0.625, 0.375, 0.2168], ["As", 0.875, 0.125, 0.2168], ["As", 0.625, 0.875, 0.2168], ["As", 0.875, 0.625, 0.2168], ["In", 0.0, 0.25, 0.1735], ["In", 0.25, 0.0, 0.1735], ["In", 0.0, 0.75, 0.1735], ["In", 0.25, 0.5, 0.1735], ["In", 0.5, 0.25, 0.1735], ["In", 0.75, 0.0, 0.1735], ["In", 0.5, 0.75, 0.1735], ["In", 0.75, 0.5, 0.1735], ["As", 0.125, 0.125, 0.1301], ["As", 0.375, 0.375, 0.1301], ["As", 0.125, 0.625, 0.1301], ["As", 0.375, 0.875, 0.1301], ["As", 0.625, 0.125, 0.1301], ["As", 0.875, 0.375, 0.1301], ["As", 0.625, 0.625, 0.1301], ["As", 0.875, 0.875, 0.1301], ["In", 0.9985, 0.9991, 0.0871], ["In", 0.2479, 0.2537, 0.0872], ["In", 0.01, 0.4856, 0.0881], ["In", 0.2528, 0.7482, 0.0891], ["In", 0.5046, 0.9972, 0.0872], ["In", 0.7563, 0.2475, 0.087], ["In", 0.4962, 0.5042, 0.0876], ["In", 0.7468, 0.7529, 0.0872], ["As", 0.1076, 0.3456, 0.04], ["As", 0.3826, 0.1293, 0.0463], ["As", 0.1278, 0.8693, 0.0472], ["As", 0.3727, 0.6293, 0.0425], ["As", 0.6331, 0.3846, 0.0484], ["As", 0.886, 0.1275, 0.042], ["As", 0.626, 0.877, 0.0393], ["As", 0.8745, 0.6151, 0.051], ["In", 0.0243, 0.1452, 0.982], ["In", 0.2562, 0.9959, 0.008], ["In", 0.0023, 0.7328, 0.0099], ["In", 0.2138, 0.5106, 0.0157], ["In", 0.5128, 0.2563, 0.0079], ["In", 0.7405, 0.0248, 0.0002], ["In", 0.4961, 0.7574, 0.996], ["In", 0.7739, 0.4868, 0.0037], ["Ga", 0.0328, 0.9929, 0.7316], ["O", 0.2551, 0.2447, 0.4941], ["O", 0.1273, 0.5795, 0.8223], ["O", 0.7417, 0.6046, 0.6042], ["O", 0.4976, 0.8601, 0.8547], ["O", 0.9045, 0.4044, 0.5605], ["O", 0.6447, 0.2236, 0.9204], ["Ga", 0.4422, 0.4068, 0.5109], ["O", 0.4816, 0.5351, 0.7656], ["Ga", 0.7788, 0.3353, 0.5837], ["Ga", 0.8243, 0.0072, 0.7677], ["B", 0.4016, 0.0795, 0.7753], ["B", 0.4755, 0.3779, 0.6774], ["B", 0.0721, 0.6224, 0.8518], ["O", 0.8114, 0.9948, 0.8556], ["B", 0.7261, 0.7232, 0.8852], ["O", 0.1775, 0.9588, 0.567], ["O", 0.4344, 0.1623, 0.4855], ["B", 0.0187, 0.3708, 0.569], ["O", 0.9802, 0.8474, 0.7131], ["O", 0.0724, 0.8797, 0.643], ["O", 0.7612, 0.1009, 0.8037], ["Ga", 0.2261, 0.4709, 0.825], ["B", 0.7875, 0.0945, 0.8422], ["O", 0.7529, 0.1725, 0.6637], ["O", 0.0752, 0.2275, 0.8959], ["O", 0.0341, 0.1139, 0.5276], ["O", 0.0986, 0.1033, 0.7801], ["B", 0.2788, 0.5722, 0.6472], ["O", 0.174, 0.5987, 0.6395], ["O", 0.7901, 0.1844, 0.8645], ["Ga", 0.901, 0.5281, 0.5285], ["O", 0.2175, 0.1331, 0.8446], ["O", 0.0745, 0.7548, 0.5921], ["O", 0.0178, 0.9753, 0.9775], ["Ga", 0.3063, 0.0296, 0.5579], ["O", 0.9756, 0.9632, 0.7831], ["O", 0.6283, 0.0313, 0.9092], ["B", 0.7018, 0.6257, 0.4952], ["O", 0.3124, 0.9706, 0.625], ["O", 0.4831, 0.1508, 0.8932], ["Ga", 0.5965, 0.4795, 0.7316], ["Ga", 0.4854, 0.6906, 0.7532], ["O", 0.8167, 0.3588, 0.8022], ["O", 0.9216, 0.3527, 0.8915], ["Ga", 0.9819, 0.381, 0.6488], ["O", 0.667, 0.6323, 0.4579], ["Ga", 0.7719, 0.0518, 0.6929], ["O", 0.4732, 0.358, 0.9636], ["O", 0.6442, 0.2933, 0.7749], ["O", 0.5595, 0.3119, 0.5011], ["O", 0.954, 0.8946, 0.5487], ["O", 0.5505, 0.6175, 0.972], ["O", 0.3659, 0.5021, 0.8196], ["O", 0.3878, 0.4054, 0.4608], ["Ga", 0.88, 0.6225, 0.6169], ["B", 0.0527, 0.0227, 0.8022], ["O", 0.1461, 0.9213, 0.4855], ["O", 0.2835, 0.0481, 0.5012], ["O", 0.0783, 0.5871, 0.9854], ["O", 0.5131, 0.9179, 0.4959], ["O", 0.637, 0.6587, 0.8836], ["O", 0.3316, 0.9906, 0.7692], ["Ga", 0.4515, 0.6838, 0.597], ["Ga", 0.5703, 0.8971, 0.8958], ["B", 0.4661, 0.5081, 0.8044], ["O", 0.9469, 0.5322, 0.6513], ["O", 0.9415, 0.8396, 0.8941], ["O", 0.3737, 0.8855, 0.4522], ["B", 0.8346, 0.2031, 0.6422], ["O", 0.1667, 0.0838, 0.4479], ["B", 0.0874, 0.6403, 0.4948], ["B", 0.4068, 0.9179, 0.9547], ["O", 0.0819, 0.3569, 0.5386], ["O", 0.708, 0.8273, 0.9011], ["B", 0.0768, 0.791, 0.7197], ["Ga", 0.8527, 0.8154, 0.686], ["B", 0.4169, 0.239, 0.8973], ["B", 0.4516, 0.6546, 0.5132], ["B", 0.5362, 0.2158, 0.485], ["O", 0.47, 0.7461, 0.8018], ["O", 0.1123, 0.1115, 0.6219], ["O", 0.3581, 0.8673, 0.986], ["O", 0.5868, 0.623, 0.7106], ["O", 0.8434, 0.8298, 0.4965], ["O", 0.0054, 0.7099, 0.8487], ["Ga", 0.3024, 0.867, 0.7454], ["B", 0.6595, 0.5333, 0.5979], ["O", 0.3534, 0.1811, 0.7765], ["Ga", 0.8248, 0.9303, 0.9003], ["O", 0.9198, 0.4922, 0.96], ["O", 0.6101, 0.1576, 0.4623], ["O", 0.192, 0.1219, 0.9737], ["B", 0.6888, 0.8283, 0.7743], ["O", 0.5773, 0.3975, 0.6898], ["B", 0.6888, 0.766, 0.5503], ["O", 0.1043, 0.4544, 0.9381], ["B", 0.8649, 0.8439, 0.5349], ["O", 0.2024, 0.4291, 0.8799], ["B", 0.9849, 0.2733, 0.911], ["O", 0.4945, 0.8599, 0.9409], ["O", 0.8984, 0.0629, 0.7245], ["O", 0.1474, 0.6603, 0.464], ["B", 0.0256, 0.7972, 0.6242], ["O", 0.1796, 0.0081, 0.8948], ["Ga", 0.8892, 0.1024, 0.5106], ["B", 0.1399, 0.3783, 0.7178], ["O", 0.7714, 0.5462, 0.5072], ["Ga", 0.1631, 0.974, 0.62], ["O", 0.6925, 0.0579, 0.7368], ["B", 0.5335, 0.8171, 0.8209], ["Ga", 0.6314, 0.1471, 0.7724], ["B", 0.0931, 0.1914, 0.6997], ["O", 0.3062, 0.5389, 0.6836], ["Ga", 0.1911, 0.2736, 0.8685], ["O", 0.3921, 0.3758, 0.7054], ["Ga", 0.2161, 0.1883, 0.7923], ["O", 0.6668, 0.427, 0.5872], ["O", 0.3443, 0.1666, 0.5483], ["O", 0.7203, 0.4639, 0.758], ["O", 0.775, 0.9248, 0.6684], ["B", 0.3316, 0.163, 0.5085], ["O", 0.7368, 0.4306, 0.8794], ["B", 0.441, 0.8431, 0.4796], ["B", 0.9274, 0.2962, 0.4669], ["O", 0.552, 0.568, 0.6017], ["O", 0.2264, 0.4325, 0.733], ["O", 0.4138, 0.93, 0.5709], ["O", 0.8685, 0.8645, 0.4314], ["O", 0.4465, 0.3588, 0.641], ["O", 0.054, 0.3622, 0.6046], ["O", 0.6386, 0.8474, 0.8083], ["B", 0.3829, 0.8976, 0.6086], ["O", 0.4364, 0.7329, 0.4846], ["O", 0.4896, 0.5546, 0.4998], ["O", 0.4159, 0.6781, 0.5477], ["O", 0.9311, 0.9942, 0.475], ["Ga", 0.8176, 0.4256, 0.9243], ["O", 0.0705, 0.4317, 0.6928], ["O", 0.7521, 0.3331, 0.9618], ["O", 0.6568, 0.1728, 0.9849], ["B", 0.0232, 0.1533, 0.637], ["O", 0.6076, 0.8174, 0.5696], ["O", 0.3066, 0.2241, 0.9045], ["O", 0.6336, 0.7627, 0.7475], ["O", 0.3746, 0.0195, 0.9455], ["B", 0.2007, 0.0168, 0.4759], ["Ga", 0.075, 0.5825, 0.6773], ["O", 0.8789, 0.3814, 0.4485], ["O", 0.7964, 0.7905, 0.5592], ["B", 0.6064, 0.5566, 0.948], ["O", 0.956, 0.6186, 0.5684], ["O", 0.3737, 0.754, 0.728], ["B", 0.9258, 0.9227, 0.9677], ["O", 0.0912, 0.684, 0.7134], ["O", 0.9499, 0.2484, 0.9464], ["O", 0.1919, 0.3239, 0.8177], ["Ga", 0.5528, 0.9402, 0.5476], ["B", 0.9266, 0.7503, 0.8727], ["B", 0.6709, 0.6956, 0.7167], ["Ga", 0.8115, 0.324, 0.8507], ["O", 0.5096, 0.0682, 0.7825], ["O", 0.8377, 0.985, 0.9504], ["O", 0.7673, 0.6993, 0.6991], ["O", 0.0803, 0.5802, 0.8892], ["O", 0.4191, 0.8044, 0.6239], ["B", 0.3117, 0.4502, 0.7069], ["O", 0.0992, 0.693, 0.5294], ["O", 0.3898, 0.41, 0.5573], ["O", 0.1256, 0.2693, 0.7259], ["B", 0.5877, 0.1329, 0.907], ["O", 0.0354, 0.2326, 0.6676], ["Ga", 0.2547, 0.0929, 0.9265], ["O", 0.558, 0.488, 0.8251], ["B", 0.0445, 0.6892, 0.5631], ["O", 0.9167, 0.1347, 0.628], ["O", 0.081, 0.9947, 0.8381], ["O", 0.7878, 0.8634, 0.7648], ["O", 0.8274, 0.6916, 0.8734], ["O", 0.0052, 0.5593, 0.4911], ["O", 0.0356, 0.2783, 0.4671], ["B", 0.1297, 0.4874, 0.9014], ["O", 0.8505, 0.2256, 0.4835], ["O", 0.116, 0.0853, 0.7018], ["Ga", 0.4438, 0.4489, 0.6015], ["B", 0.0296, 0.5128, 0.9602], ["B", 0.7076, 0.1068, 0.5531], ["O", 0.5491, 0.4913, 0.9201], ["O", 0.772, 0.0386, 0.5312], ["O", 0.8996, 0.8184, 0.9765], ["B", 0.1602, 0.0443, 0.8593], ["Ga", 0.6192, 0.5184, 0.8687], ["O", 0.1519, 0.8654, 0.7356], ["O", 0.4558, 0.344, 0.8957], ["O", 0.8451, 0.3163, 0.6328], ["B", 0.8792, 0.8954, 0.4674], ["O", 0.7177, 0.5404, 0.9504], ["O", 0.659, 0.6996, 0.5209], ["Ga", 0.0737, 0.9594, 0.5295], ["Ga", 0.1114, 0.2384, 0.51], ["O", 0.6031, 0.0742, 0.5604], ["O", 0.3573, 0.5752, 0.6192], ["B", 0.4912, 0.3938, 0.9281], ["B", 0.7275, 0.3697, 0.7784], ["O", 0.7562, 0.2014, 0.5659], ["B", 0.6901, 0.2423, 0.955], ["O", 0.9306, 0.7504, 0.6395]]}, "structure_after_r2scan": {"lattice_angstrom": [[12.219, 0.0, 0.0], [0.0, 12.219, 0.0], [0.0, 0.0, 35.221]], "sites_fractional": [["In", 0.0182, 0.0204, 0.4205], ["In", 0.2795, 0.2768, 0.436], ["In", 0.9983, 0.4932, 0.431], ["In", 0.2379, 0.7733, 0.4384], ["In", 0.4941, 0.0216, 0.4421], ["In", 0.7347, 0.2544, 0.4347], ["In", 0.4957, 0.5234, 0.4382], ["In", 0.7421, 0.7429, 0.4225], ["As", 0.1376, 0.3791, 0.3911], ["As", 0.3792, 0.1334, 0.391], ["As", 0.1287, 0.8738, 0.3847], ["As", 0.3683, 0.6404, 0.3939], ["As", 0.616, 0.3884, 0.3935], ["As", 0.8677, 0.1381, 0.3877], ["As", 0.6115, 0.8874, 0.3925], ["As", 0.8791, 0.6177, 0.3869], ["In", 0.0047, 0.257, 0.3474], ["In", 0.2576, 0.0062, 0.347], ["In", 0.9988, 0.7484, 0.3457], ["In", 0.2574, 0.5079, 0.348], ["In", 0.5043, 0.2547, 0.3478], ["In", 0.7492, 0.9976, 0.3482], ["In", 0.4978, 0.7531, 0.3484], ["In", 0.7473, 0.4948, 0.347], ["As", 0.125, 0.125, 0.3036], ["As", 0.375, 0.375, 0.3036], ["As", 0.125, 0.625, 0.3036], ["As", 0.375, 0.875, 0.3036], ["As", 0.625, 0.125, 0.3036], ["As", 0.875, 0.375, 0.3036], ["As", 0.625, 0.625, 0.3036], ["As", 0.875, 0.875, 0.3036], ["In", 0.0, 0.0, 0.2602], ["In", 0.25, 0.25, 0.2602], ["In", 0.0, 0.5, 0.2602], ["In", 0.25, 0.75, 0.2602], ["In", 0.5, 0.0, 0.2602], ["In", 0.75, 0.25, 0.2602], ["In", 0.5, 0.5, 0.2602], ["In", 0.75, 0.75, 0.2602], ["As", 0.125, 0.375, 0.2168], ["As", 0.375, 0.125, 0.2168], ["As", 0.125, 0.875, 0.2168], ["As", 0.375, 0.625, 0.2168], ["As", 0.625, 0.375, 0.2168], ["As", 0.875, 0.125, 0.2168], ["As", 0.625, 0.875, 0.2168], ["As", 0.875, 0.625, 0.2168], ["In", 0.0, 0.25, 0.1735], ["In", 0.25, 0.0, 0.1735], ["In", 0.0, 0.75, 0.1735], ["In", 0.25, 0.5, 0.1735], ["In", 0.5, 0.25, 0.1735], ["In", 0.75, 0.0, 0.1735], ["In", 0.5, 0.75, 0.1735], ["In", 0.75, 0.5, 0.1735], ["As", 0.125, 0.125, 0.1301], ["As", 0.375, 0.375, 0.1301], ["As", 0.125, 0.625, 0.1301], ["As", 0.375, 0.875, 0.1301], ["As", 0.625, 0.125, 0.1301], ["As", 0.875, 0.375, 0.1301], ["As", 0.625, 0.625, 0.1301], ["As", 0.875, 0.875, 0.1301], ["In", 0.9961, 0.0001, 0.086], ["In", 0.2452, 0.2553, 0.0865], ["In", 0.0093, 0.4866, 0.0876], ["In", 0.2522, 0.7477, 0.0882], ["In", 0.5035, 0.9971, 0.0863], ["In", 0.7563, 0.2476, 0.0858], ["In", 0.4962, 0.5038, 0.0867], ["In", 0.7458, 0.7539, 0.0864], ["As", 0.1011, 0.3429, 0.0392], ["As", 0.3778, 0.1277, 0.0451], ["As", 0.122, 0.8644, 0.0456], ["As", 0.3687, 0.6262, 0.0407], ["As", 0.6327, 0.3841, 0.0459], ["As", 0.8864, 0.1274, 0.0387], ["As", 0.6222, 0.874, 0.0375], ["As", 0.8716, 0.6136, 0.0497], ["In", 0.0168, 0.1268, 0.9747], ["In", 0.2512, 0.9924, 0.0076], ["In", 0.9998, 0.7261, 0.0067], ["In", 0.2098, 0.5051, 0.0131], ["In", 0.5085, 0.2547, 0.0067], ["In", 0.7361, 0.0219, 0.9981], ["In", 0.4901, 0.7534, 0.994], ["In", 0.7705, 0.4901, 0.0005], ["Ga", 0.0165, 0.9782, 0.7317], ["O", 0.2558, 0.238, 0.4942], ["O", 0.1095, 0.5632, 0.8169], ["O", 0.7332, 0.5944, 0.6013], ["O", 0.4879, 0.8521, 0.8504], ["O", 0.9007, 0.3902, 0.5606], ["O", 0.6281, 0.2155, 0.9175], ["Ga", 0.4346, 0.4005, 0.5095], ["O", 0.4598, 0.5155, 0.7627], ["Ga", 0.7735, 0.3229, 0.5833], ["Ga", 0.8025, 0.9963, 0.7652], ["B", 0.3793, 0.061, 0.773], ["B", 0.4462, 0.3495, 0.6753], ["B", 0.0535, 0.6062, 0.8464], ["O", 0.8016, 0.9836, 0.853], ["B", 0.7094, 0.7118, 0.8808], ["O", 0.1783, 0.9505, 0.5652], ["O", 0.4341, 0.153, 0.4846], ["B", 0.014, 0.3574, 0.5707], ["O", 0.9623, 0.8323, 0.7138], ["O", 0.0845, 0.8527, 0.6436], ["O", 0.736, 0.084, 0.802], ["Ga", 0.2059, 0.453, 0.8203], ["B", 0.769, 0.0816, 0.8401], ["O", 0.7347, 0.1481, 0.6577], ["O", 0.0568, 0.2152, 0.8923], ["O", 0.0381, 0.1048, 0.5254], ["O", 0.0753, 0.0791, 0.7779], ["B", 0.2674, 0.5554, 0.6493], ["O", 0.1608, 0.5769, 0.6438], ["O", 0.7711, 0.1728, 0.8616], ["Ga", 0.9, 0.5132, 0.5285], ["O", 0.1952, 0.117, 0.8409], ["O", 0.0799, 0.7399, 0.5897], ["O", 0.0071, 0.9587, 0.9733], ["Ga", 0.309, 0.0258, 0.5634], ["O", 0.9454, 0.9469, 0.7834], ["O", 0.613, 0.0239, 0.9046], ["B", 0.7028, 0.6108, 0.494], ["O", 0.3124, 0.9661, 0.6196], ["O", 0.4712, 0.1466, 0.8867], ["Ga", 0.5721, 0.4537, 0.7288], ["Ga", 0.464, 0.6698, 0.7512], ["O", 0.7954, 0.3422, 0.7994], ["O", 0.9035, 0.3406, 0.8886], ["Ga", 0.967, 0.3627, 0.6499], ["O", 0.6654, 0.6219, 0.4568], ["Ga", 0.7527, 0.0348, 0.6898], ["O", 0.4586, 0.3515, 0.9621], ["O", 0.6197, 0.2782, 0.7735], ["O", 0.5534, 0.3087, 0.499], ["O", 0.9591, 0.8806, 0.5437], ["O", 0.5412, 0.6107, 0.9701], ["O", 0.3476, 0.4809, 0.8175], ["O", 0.3812, 0.3999, 0.4589], ["Ga", 0.872, 0.6114, 0.6157], ["B", 0.0253, 0.0043, 0.8019], ["O", 0.1504, 0.9128, 0.4818], ["O", 0.2821, 0.0416, 0.5], ["O", 0.07, 0.5772, 0.9816], ["O", 0.5173, 0.9086, 0.4941], ["O", 0.6188, 0.6494, 0.8793], ["O", 0.3098, 0.9711, 0.7682], ["Ga", 0.4404, 0.6666, 0.5987], ["Ga", 0.558, 0.888, 0.8925], ["B", 0.4472, 0.4901, 0.8021], ["O", 0.9301, 0.5125, 0.6497], ["O", 0.9281, 0.821, 0.89], ["O", 0.3754, 0.8797, 0.4512], ["B", 0.8227, 0.1824, 0.6399], ["O", 0.1662, 0.0801, 0.4462], ["B", 0.0825, 0.6258, 0.4933], ["B", 0.4018, 0.9113, 0.951], ["O", 0.0816, 0.3487, 0.5411], ["O", 0.6947, 0.8165, 0.8965], ["B", 0.057, 0.7731, 0.7206], ["Ga", 0.8172, 0.8061, 0.7015], ["B", 0.403, 0.2322, 0.8932], ["B", 0.4469, 0.6472, 0.5137], ["B", 0.5334, 0.2108, 0.4836], ["O", 0.4535, 0.7337, 0.7987], ["O", 0.1026, 0.09, 0.622], ["O", 0.3543, 0.8697, 0.9838], ["O", 0.5682, 0.595, 0.7061], ["O", 0.8396, 0.8239, 0.4926], ["O", 0.9862, 0.6934, 0.8427], ["Ga", 0.2826, 0.8462, 0.7455], ["B", 0.6512, 0.5204, 0.5973], ["O", 0.3304, 0.1622, 0.7732], ["Ga", 0.8149, 0.915, 0.897], ["O", 0.9085, 0.4821, 0.9573], ["O", 0.6088, 0.1553, 0.4605], ["O", 0.1859, 0.1077, 0.9693], ["B", 0.668, 0.8075, 0.7681], ["O", 0.5475, 0.3668, 0.6888], ["B", 0.693, 0.7526, 0.5485], ["O", 0.09, 0.4441, 0.9339], ["B", 0.8676, 0.8318, 0.5311], ["O", 0.1829, 0.4144, 0.875], ["B", 0.9661, 0.2596, 0.9076], ["O", 0.4876, 0.8476, 0.9382], ["O", 0.8808, 0.0449, 0.7218], ["O", 0.1359, 0.6499, 0.461], ["B", 0.0328, 0.7729, 0.6239], ["O", 0.1627, 0.9961, 0.8928], ["Ga", 0.8919, 0.0948, 0.5099], ["B", 0.1216, 0.3625, 0.7182], ["O", 0.7752, 0.5309, 0.5034], ["Ga", 0.1588, 0.9549, 0.6187], ["O", 0.675, 0.0482, 0.7343], ["B", 0.5192, 0.8053, 0.817], ["Ga", 0.6083, 0.1318, 0.7706], ["B", 0.0829, 0.1731, 0.6996], ["O", 0.308, 0.5203, 0.6839], ["Ga", 0.1733, 0.2587, 0.8646], ["O", 0.36, 0.3432, 0.7025], ["Ga", 0.1922, 0.1699, 0.7885], ["O", 0.6611, 0.4146, 0.5858], ["O", 0.346, 0.1576, 0.5477], ["O", 0.7003, 0.443, 0.7532], ["O", 0.7554, 0.9005, 0.6702], ["B", 0.3307, 0.1519, 0.5081], ["O", 0.7192, 0.4207, 0.8764], ["B", 0.4407, 0.8364, 0.4793], ["B", 0.931, 0.2894, 0.4655], ["O", 0.5422, 0.551, 0.6032], ["O", 0.2062, 0.4233, 0.7321], ["O", 0.4188, 0.9196, 0.5689], ["O", 0.8671, 0.8638, 0.4282], ["O", 0.4206, 0.3377, 0.6382], ["O", 0.044, 0.3431, 0.6065], ["O", 0.6241, 0.8341, 0.8021], ["B", 0.3848, 0.887, 0.6058], ["O", 0.43, 0.7273, 0.4856], ["O", 0.4833, 0.5481, 0.4989], ["O", 0.4141, 0.6685, 0.5486], ["O", 0.933, 0.9883, 0.4729], ["Ga", 0.8015, 0.4168, 0.9215], ["O", 0.0481, 0.4133, 0.6944], ["O", 0.738, 0.3245, 0.9582], ["O", 0.6457, 0.1643, 0.9818], ["B", 0.0143, 0.1336, 0.6372], ["O", 0.6153, 0.8093, 0.5673], ["O", 0.2926, 0.2125, 0.8994], ["O", 0.614, 0.7336, 0.7444], ["O", 0.3728, 0.0083, 0.9367], ["B", 0.2025, 0.0129, 0.4739], ["Ga", 0.0505, 0.5673, 0.6781], ["O", 0.881, 0.3691, 0.4443], ["O", 0.8026, 0.7755, 0.5556], ["B", 0.5951, 0.5489, 0.9458], ["O", 0.9553, 0.6043, 0.5674], ["O", 0.3554, 0.7373, 0.7256], ["B", 0.9139, 0.9066, 0.9642], ["O", 0.07, 0.6658, 0.7151], ["O", 0.9303, 0.23, 0.9425], ["O", 0.1695, 0.3065, 0.8131], ["Ga", 0.5574, 0.9302, 0.5461], ["B", 0.9096, 0.7339, 0.8677], ["B", 0.6522, 0.6642, 0.7138], ["Ga", 0.7924, 0.3128, 0.8485], ["O", 0.4882, 0.0498, 0.7788], ["O", 0.8262, 0.9692, 0.9473], ["O", 0.7518, 0.6723, 0.6986], ["O", 0.0598, 0.5646, 0.8837], ["O", 0.4127, 0.7937, 0.6226], ["B", 0.294, 0.4301, 0.7064], ["O", 0.0974, 0.6786, 0.5273], ["O", 0.3788, 0.4048, 0.5553], ["O", 0.1157, 0.2517, 0.726], ["B", 0.5728, 0.1258, 0.9027], ["O", 0.0259, 0.213, 0.6676], ["Ga", 0.2485, 0.0788, 0.922], ["O", 0.5416, 0.478, 0.8222], ["B", 0.0445, 0.674, 0.5618], ["O", 0.9081, 0.1159, 0.6274], ["O", 0.0556, 0.9805, 0.8379], ["O", 0.7645, 0.8476, 0.7547], ["O", 0.809, 0.6779, 0.8679], ["O", 0.004, 0.542, 0.4905], ["O", 0.0401, 0.2809, 0.4682], ["B", 0.1116, 0.4738, 0.8967], ["O", 0.8558, 0.2167, 0.4814], ["O", 0.1043, 0.0669, 0.7021], ["Ga", 0.4282, 0.4353, 0.6011], ["B", 0.0188, 0.5028, 0.9571], ["B", 0.7093, 0.0967, 0.5502], ["O", 0.5361, 0.4832, 0.9184], ["O", 0.7734, 0.0278, 0.5284], ["O", 0.8904, 0.8016, 0.9727], ["B", 0.1388, 0.0303, 0.8574], ["Ga", 0.6003, 0.5075, 0.8666], ["O", 0.133, 0.8475, 0.7362], ["O", 0.4391, 0.3382, 0.8943], ["O", 0.8335, 0.2964, 0.6324], ["B", 0.8787, 0.8918, 0.4646], ["O", 0.707, 0.534, 0.9469], ["O", 0.6609, 0.6817, 0.5207], ["Ga", 0.0787, 0.9503, 0.527], ["Ga", 0.1129, 0.2343, 0.5111], ["O", 0.6045, 0.0662, 0.5574], ["O", 0.341, 0.5625, 0.619], ["B", 0.4764, 0.3867, 0.9267], ["B", 0.706, 0.3525, 0.7758], ["O", 0.7602, 0.192, 0.5616], ["B", 0.6769, 0.2338, 0.9516], ["O", 0.9397, 0.7267, 0.6381]]}, "definitions": "The barrier for holes is the channel's valence edge less the insulator's, and that for electrons is the insulator's conduction edge less the channel's. By our own rule, the glass's valence edge passes over one filled level for every 20 anions, which in oxides usually puts it 0.2 to 0.7 eV under the highest, and with nitrogen can put it further. Its conduction edge passes over up to as many empty levels that are spread over fewer than ten atoms.", "run_times": ["r²SCAN and HSE06 on the channel's crystal in our DFT code (8 atoms): 52 s on 16 vCPUs (AMD EPYC).", "melt, quench and vibrations of the glass with PET-MAD, 6 runs (125 atoms): 2,158 to 3,386 s each on 4 vCPUs (AMD EPYC).", "r²SCAN relaxation of the glass in our DFT code, 6 runs (125 atoms): 205 to 811 s each on 16 vCPUs (AMD EPYC, Intel Xeon).", "levels of the glass in our DFT code, once with HSE06 and twice with dielectric-dependent PBE0, 6 runs (125 atoms): 286 to 542 s each on 16 vCPUs (AMD EPYC).", "melt and quench of the insulator on the channel with PET-MAD, 10 runs (295 atoms): 752 to 2,390 s each on 16 vCPUs (AMD EPYC, Intel Xeon).", "r²SCAN relaxation of the stack in our DFT code, 10 runs (295 atoms): 322 to 538 s each on 16 vCPUs (AMD EPYC, Intel Xeon)."]}